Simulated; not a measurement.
{"formula": "CaAl2", "space_group": "Fd-3m", "property": "relaxed structure and ground state", "method": {"name": "LAK", "program": "VASP 6.6.1", "in_general": "The crystal is relaxed with density functional theory in VASP, a plane-wave PAW code, using LAK, a meta-GGA functional, with spin. DFT starts from a learned potential's guess (PET-MAD or PET-OMat) where that lies near the starting structure, and from the starting structure too where the guess goes far. A few collinear magnetic orders are tried wherever a moment survives, and the relaxation keeps the starting symmetry unless such an order lowers it. All this is at 0 K, for perfectly ordered crystals, without zero-point energy, spin–orbit coupling, a Hubbard U or long-range dispersion forces. VASP gives the energies, forces and stresses, and our own optimiser moves the atoms and the cell, with the stress corrected for the finite cutoff."}, "structure": {"origin_choice": 2, "cell": {"a": 7.964}, "sites": [["Ca", "8a", 0.125, 0.125, 0.125], ["Al", "16d", 0.5, 0.5, 0.5]], "relaxed_in": "LAK", "starting_structure": "a measured one from the Crystallography Open Database", "before_relaxation": {"space_group": "Fd-3m", "origin_choice": 2, "cell": {"a": 8.02}, "sites": [["Ca", "8a", 0.125, 0.125, 0.125], ["Al", "16d", 0.5, 0.5, 0.5]]}}, "values": {"volume_Å3_per_atom": 21.05, "density_g_per_cm3": 2.47, "formation_energy_eV_per_atom": -0.349, "band_gap_eV": 0.0, "magnetic_order": "none"}, "measured": ["Measured at an unlisted temperature: a = 8.020 Å (Zeitschrift für Kristallographie 100, 540, 1939; COD 1010450). Cells that old were often given in kX units, and so may be 0.2% too short. The relaxed volume is 2.1% smaller."], "notes_on_the_results": {"notes": ["Relaxed CaAl₂: space group Fd-3m, 6 atoms in the primitive cell, 21.05 Å³ per atom, 2.47 g/cm³", "Neighbours: Ca has 12 Al at 3.30 Å and 4 Ca at 3.45 Å. Al has 6 Al at 2.82 Å and 6 Ca at 3.30 Å [icosahedron].", "Formation energy: −0.349 eV per atom, from fcc Ca (space group Fm-3m) and fcc Al (space group Fm-3m).", "Magnetism: no moments survive from a start with parallel spins.", "Band gap (LAK): none, so it is a metal. The density of states at the Fermi level, averaged over about 0.1 eV, is 0.41 per eV per atom."]}, "run_times": {"this_calculation": ["VASP, LAK single point, 2 runs (6 atoms): 44 s (4×4×4 k-mesh, spin-polarised, light settings) and 47 s (7×7×7 k-mesh) on 4 vCPUs (Intel Xeon).", "The learned potential PET-OMat, finite-difference Hessian to precondition DFT's relaxation (6 atoms): 8 s on 4 vCPUs (AMD EPYC).", "VASP, LAK relaxation (6 atoms, 6×6×6 k-mesh, 3 steps): 2.0 min on 4 vCPUs (Intel Xeon).", "VASP, LAK single point with band energies (6 atoms, 7×7×7 k-mesh, bands at 45 k-points): 2.5 min on 4 vCPUs (Intel Xeon).", "Together these used 25 vCPU-minutes."]}}